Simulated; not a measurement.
{"formula": "CsLaP4O12", "space_group": "P2_1", "property": "relaxed structure and ground state", "method": {"name": "r²SCAN+D4", "program": "dft", "in_general": "The crystal is relaxed with density functional theory in a plane-wave PAW code, using r²SCAN+D4, with spin. That is r²SCAN, a meta-GGA functional, with the D4 correction for dispersion forces. DFT starts from a learned potential's guess (PET-MAD or PET-OMat) where that lies near the starting structure, and from the starting structure too where the guess goes far. A few collinear magnetic orders are tried wherever a moment survives, and the relaxation keeps the starting symmetry unless such an order lowers it. All this is at 0 K, for perfectly ordered crystals, without zero-point energy, spin–orbit coupling or a Hubbard U. D4 adds an attraction between pairs of atoms, whose strength goes by their elements, their numbers of neighbours and their estimated charges, and a term for triples. For many elements the pairs' strength can change abruptly with the number of neighbours, which put steps of up to 40 meV per atom in the energies of their measured crystals as we scaled the cells. Such steps turned up with Be, Na, Mg, K, Ca, Cr, Mn, Fe, Co, Ni, Rb, Sr, Tc, Ru, Pd, In, Sn, Cs, Ba, Eu, Re, Os, Tl and Pb, though seldom with some of them. Smaller ones, of up to about 7 meV per atom, also turned up with some of the other elements, most often Mo and W."}, "notes": ["The dispersion term of r²SCAN+D4 can change abruptly with an atom's number of neighbours. As we scaled measured crystals' cells, this put steps of up to 5 meV per atom in the energies of some with Cs. We didn't check this crystal or its elements' references for such a step. One could make its cell and energy wrong."], "values": {"volume_Å3_per_atom": 16.3, "density_g_per_cm3": 3.33, "formation_energy_eV_per_atom": -2.694, "band_gap_eV": 6.12, "least_direct_gap_eV": 6.12, "magnetic_order": "none"}, "structure": {"cell": {"a": 7.235, "b": 9.298, "c": 8.837, "beta": 99.32}, "sites": [["Cs", "2a", 0.1717, 0.0024, 0.176], ["La", "2a", 0.2968, 0.8381, 0.6962], ["P", "2a", 0.1465, 0.4639, 0.5451], ["P", "2a", 0.1948, 0.4104, 0.2277], ["P", "2a", 0.4164, 0.6105, 0.0697], ["P", "2a", 0.4386, 0.2324, 0.6291], ["O", "2a", 0.0051, 0.8678, 0.8171], ["O", "2a", 0.0352, 0.8865, 0.4879], ["O", "2a", 0.1532, 0.6011, 0.631], ["O", "2a", 0.2267, 0.4935, 0.3893], ["O", "2a", 0.229, 0.5385, 0.1145], ["O", "2a", 0.2947, 0.3597, 0.644], ["O", "2a", 0.344, 0.2997, 0.2323], ["O", "2a", 0.3424, 0.0924, 0.594], ["O", "2a", 0.3567, 0.6805, 0.9201], ["O", "2a", 0.4226, 0.7846, 0.4651], ["O", "2a", 0.426, 0.0057, 0.9114], ["O", "2a", 0.4569, 0.7357, 0.1952]], "relaxed_in": "r²SCAN+D4", "starting_structure": "a measured one from the Crystallography Open Database", "before_relaxation": {"space_group": "P2_1", "cell": {"a": 7.218, "b": 9.254, "c": 8.864, "beta": 99.38}, "sites": [["Cs", "2a", 0.174, 0, 0.1749], ["La", "2a", 0.2978, 0.8346, 0.6973], ["P", "2a", 0.1474, 0.459, 0.544], ["P", "2a", 0.1946, 0.411, 0.2282], ["P", "2a", 0.4168, 0.6121, 0.0731], ["P", "2a", 0.4393, 0.2267, 0.6251], ["O", "2a", 0.005, 0.8675, 0.8175], ["O", "2a", 0.0374, 0.8892, 0.489], ["O", "2a", 0.1624, 0.5924, 0.6349], ["O", "2a", 0.2231, 0.4913, 0.3886], ["O", "2a", 0.2305, 0.54, 0.117], ["O", "2a", 0.2875, 0.3465, 0.6333], ["O", "2a", 0.3433, 0.3007, 0.2329], ["O", "2a", 0.3521, 0.0841, 0.5941], ["O", "2a", 0.3567, 0.6851, 0.9257], ["O", "2a", 0.423, 0.7828, 0.4651], ["O", "2a", 0.4263, 0.0062, 0.9106], ["O", "2a", 0.4607, 0.7361, 0.1993]]}}, "measured": ["Measured at an unlisted temperature: a = 7.218 Å, b = 9.254 Å, c = 8.864 Å and β = 99.38° (Sun et al., Acta Crystallographica E, 2004; COD 2203259). The relaxed volume is 0.4% larger. In the measured cell, the relaxed fractional coordinates put every atom within 0.15 Å of its measured place."], "notes_on_the_results": {"notes": ["Relaxed CsLaP₄O₁₂: space group P2_1, 36 atoms in the primitive cell, 16.30 Å³ per atom, 3.33 g/cm³", "Neighbours: Cs has 10 O at 3.04 to 3.79 Å [3 more O at 4.01 to 4.13 Å]. La has 8 O at 2.42 to 2.60 Å. P1, P2, P3 and P4 have 4 O at 1.47 to 1.62 Å. O1 has 1 P at 1.49 Å, 1 La at 2.53 Å and 2 Cs at 3.44 and 3.63 Å. O2, O3, O7 and O11 have 1 P at 1.48 to 1.49 Å, 1 La at 2.46 to 2.60 Å and 1 Cs at 3.04 to 3.26 Å. O4 and O6 have 2 P at 1.60 to 1.61 Å (131 to 143° apart). O5 and O12 have 2 P at 1.60 to 1.62 Å (131 to 133° apart) and 1 Cs at 3.21 to 3.56 Å. O8 and O10 have 1 P at 1.49 Å, 1 La at 2.42 to 2.57 Å and 1 Cs at 3.52 to 3.79 Å. O9 has 1 P at 1.47 Å and 1 La at 2.44 Å. The shortest Cs–P distance is 3.65 Å.", "Formation energy: −2.694 eV per atom, from bcc Cs (space group Im-3m), double hcp La (space group P6_3/mmc), black P (space group Cmce; measured enthalpies usually start from red P or else from white P, which lies higher) and O₂ molecules.", "Magnetism: no moments survive from a start with parallel spins.", "Band gap (r²SCAN+D4): 6.12 eV, direct, at Γ. The valence bands are as high at the zone-boundary point k = (0.5, 0, −0.5), to within 0.01 eV. Here k is in the reciprocal axes of the conventional cell."]}, "run_times": {"this_calculation": ["The learned potential PET-MAD, first guess at the structure, which DFT may not use (36 atoms): 20 s on 4 vCPUs (AMD EPYC).", "r²SCAN+D4 single point, 2 runs (36 atoms): 22 s (16 k-points, spin-polarised) and 34 s (60 k-points) on 16 vCPUs (Intel Xeon).", "r²SCAN+D4 relaxation (36 atoms, 16 k-points, 8 steps): 17 s on 16 vCPUs (AMD EPYC).", "r²SCAN+D4 single point with band energies, 2 runs (36 atoms, 16 k-points): 13 s (bands at 20 k-points) and 28 s (bands at 68 k-points) on 16 vCPUs (AMD EPYC).", "Together these used 32 vCPU-minutes."]}}